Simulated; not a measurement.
{"formula": "Fe2SiO4", "space_group": "Pnma", "property": "band gap", "method": {"name": "HSE06, without phonons or spin–orbit coupling", "program": "dft", "known_error": "In our tests on 44 magnetic insulators of 3d metals, HSE06 missed the measured gap, mostly an edge of absorption, by 0.7 eV on average, and was usually too wide."}, "notes": ["Excitations within a partly filled d shell can absorb light far below this gap.", "Coordinates of k are in the reciprocal axes of the conventional cell.", "The remaining notes are on the crystal's structure and ground state.", "r²SCAN+U can choose the wrong magnetic order, or give one to a crystal that really has none."], "caution": "The crystal's structure or ground state is in some doubt; see the notes after the results.", "values": {"band_gap_eV": 3.12, "gap_type": "indirect", "valence_top_at": "zone-boundary point k = (0, 0, 0.5)", "conduction_bottom_at": "Γ", "least_direct_gap_eV": 3.19, "least_direct_gap_at": "Γ", "sizes_of_the_largest_moments_within_atomic_spheres_μB": {"Fe": 3.49}}, "measured": ["Measured: ordered moment 4.41 μB (single crystal, for Fe, single-crystal neutron diffraction).", "Measured: ordered moment 4 μB (for Fe, 4.2 K, Fe II site).", "Measured: ordered moment 4.4 μB (single crystal, for Fe, single-crystal neutron diffraction)."], "structure": {"cell": {"a": 10.501, "b": 6.102, "c": 4.833}, "sites": [["Fe", "4a", 0, 0, 0], ["Fe", "4c", 0.22, 0.25, 0.4846], ["Si", "4c", 0.4024, 0.25, 0.9306], ["O", "4c", 0.0461, 0.25, 0.709], ["O", "4c", 0.4087, 0.25, 0.2671], ["O", "8d", 0.1664, 0.5365, 0.291]], "relaxed_in": "r²SCAN+U (U = 2.5 eV on Fe)", "starting_structure": "a measured one from the Crystallography Open Database"}, "ground_state": {"method": "r²SCAN+U", "program": "dft", "energy_above_hull_meV_per_atom": 0, "band_gap_eV": 2.49, "magnetic_order": "antiferromagnetic"}, "notes_on_the_results": {"notes": ["The remaining notes are on the crystal's structure and ground state.", "The lowest calculated mixture of competing phases rests on the fitted energy of Fe, with which that metal's compounds are usually off by 0.1 eV for each of its atoms, and seldom by over 0.3. Alloys and other metal-rich compounds of Fe are left out in r²SCAN+U, and one of them might lower the mixture."]}, "run_times": {"this_property": ["HSE06 single point with band energies (28 atoms, 30 k-points, bands at 6 k-points, spin-polarised): 1.8 min on 16 vCPUs (AMD EPYC)."]}}